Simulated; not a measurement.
{"formula": "CsRb3Mg2Pb2", "space_group": "Pm", "property": "lattice thermal conductivity", "of": {"temperature_K": 300}, "method": {"name": "the phonons' Boltzmann equation with three-phonon, four-phonon and isotope scattering, and wave-like tunnelling between branches, on forces from r²SCAN", "program": "The DFT code, phono3py 4.13 and FourPhonon 1.3, with our own scripts for the force constants", "known_error": "In our test of r²SCAN near 300 K on 44 crystals that are bonded in three dimensions, it lay typically 13% above single crystals' measured values and 50% above polycrystals', and one in ten was off by a factor of 2."}, "notes": ["Cs and Rb are ordered here on sites with like surroundings, over which a real sample may mix them at random. The conductivity is the ordered model's. Scattering by disorder is left out, so the disordered alloy's may be several times lower, above all where it mixes unlike masses.", "The conductivity is a mean over directions, for the perfect lattice as it is at 0 K, whether or not that survives to this temperature.", "The force constants were fitted to the forces in 178 randomly displaced supercells, without the long-range forces of Born charges, for which the crystal's gap in r²SCAN is too narrow.", "The strongest bonds set the cubic forces' share, which says little of a loosely held atom.", "The carriers' medians are weighted by the heat that each mode carries, and that of the free path needn't be the product of the other two. These medians follow whichever modes still carry the heat, so more scattering can raise them.", "Branches are counted from the lowest at each wavevector.", "The phonons' mesh has 1,331 wavevectors, and a listed mode's share of the heat is that of all its equivalent wavevectors together. The modes nearest Γ also stand for the longer waves that the mesh misses, so their shares, and those of the lowest frequencies, depend on the mesh. The four-phonon rates are sampled at random, so the lifetime and share of a mode that is scattered mostly that way can be far off.", "Tunnelling between branches is in the conductivity, and is left out of the shares of the heat and of the medians.", "An element's sites are numbered in the order in which the structure lists them.", "Wavevectors q are in the reciprocal axes of the conventional cell.", "The vibrations are calculated without spin–orbit coupling, which can shift them with such heavy atoms.", "The remaining notes are on the crystal's structure and ground state.", "The ground state's two gaps alone don't show whether spin–orbit coupling has inverted the bands.", "Without spin–orbit coupling, the gap in r²SCAN of a compound of Pb, Bi or Po can be far wider than the real one, as it is in PbTe and Bi₂Te₃."], "values": {"conductivity_W_per_m_K": 0.48, "conductivity_by_axis_W_per_m_K": {"a": 0.4, "b": 0.64, "c": 0.43}, "principal_conductivities_W_per_m_K": [0.38, 0.43, 0.64], "isotopically_pure_conductivity_W_per_m_K": 0.5, "conductivity_in_100_nm_grains_W_per_m_K": 0.42, "conductivity_by_axis_within_one_100_nm_grain_W_per_m_K": {"a": 0.34, "b": 0.58, "c": 0.36}, "frequency_below_which_heat_is_carried_in_100_nm_grains_cm-1": {"50%": 24, "90%": 123}, "percent_of_heat_by_the_lowest_three_branches_in_100_nm_grains": 68, "lattice_thermal_diffusivity_mm2_per_s": 0.54, "isochoric_heat_capacity_MJ_per_m3_K": 0.89, "heat_carriers": {"median_free_path_nm": 8.9, "median_speed_km_per_s": 1.3, "median_lifetime_ps": 7.0, "percent_of_heat_capacity_that_carries_half_the_heat": 2.2}, "frequency_below_which_heat_is_carried_cm-1": {"50%": 22, "90%": 115}, "percent_of_heat_by_frequency_cm-1": {"0 to 20": 42, "20 to 40": 35, "40 to 60": 10, "60 to 80": 2, "80 to 100": 0, "100 to 120": 2, "120 to 140": 4, "140 to 160": 3, "over 160": 2}, "percent_of_heat_by_branch": {"1": 23, "2": 26, "3": 23, "4": 2, "5": 1, "6": 1, "7 to 24": 23}, "modes_that_carry_the_most_heat": [{"branch": 3, "at": "q = (0, 1/11, 0)", "equivalent_wavevectors": 2, "frequency_cm-1": 10, "speed_km_per_s": 2.1, "lifetime_ps": 37, "percent_of_heat": 1.3}, {"branch": 3, "at": "q = (0, 0, 1/11)", "equivalent_wavevectors": 2, "frequency_cm-1": 9, "speed_km_per_s": 2.1, "lifetime_ps": 43, "percent_of_heat": 1.3}, {"branch": 3, "at": "q = (0, 1/11, 1/11)", "equivalent_wavevectors": 4, "frequency_cm-1": 15, "speed_km_per_s": 2.4, "lifetime_ps": 18, "percent_of_heat": 1.3}, {"branch": 2, "at": "q = (1/11, 1/11, 0)", "equivalent_wavevectors": 4, "frequency_cm-1": 8, "speed_km_per_s": 1.7, "lifetime_ps": 31, "percent_of_heat": 1.2}, {"branch": 3, "at": "q = (1/11, 1/11, −1/11)", "equivalent_wavevectors": 4, "frequency_cm-1": 14, "speed_km_per_s": 2.1, "lifetime_ps": 20, "percent_of_heat": 1.1}, {"branch": 3, "at": "q = (1/11, 1/11, 0)", "equivalent_wavevectors": 4, "frequency_cm-1": 14, "speed_km_per_s": 2.4, "lifetime_ps": 15, "percent_of_heat": 1.1}, {"branch": 3, "at": "q = (1/11, 0, 0)", "equivalent_wavevectors": 2, "frequency_cm-1": 9, "speed_km_per_s": 2.0, "lifetime_ps": 36, "percent_of_heat": 1.0}, {"branch": 2, "at": "q = (1/11, 0, 0)", "equivalent_wavevectors": 2, "frequency_cm-1": 6, "speed_km_per_s": 1.5, "lifetime_ps": 61, "percent_of_heat": 1.0}], "heat_capacity_weighted_anharmonic_linewidth_percent_of_frequency": 3.8, "cubic_forces_at_classical_thermal_displacements_percent_of_harmonic": 26, "four_phonon_percent_of_heat_carrying_phonons_scattering": 16, "tunnelling_percent_of_conductivity": 12}, "structure": {"cell": {"a": 7.346, "b": 6.807, "c": 7.539, "beta": 104.95}, "sites": [["Cs", "1a", 0, 0, 0], ["Rb", "1a", 0.3431, 0, 0.6662], ["Rb", "1b", 0.0752, 0.5, 0.3847], ["Rb", "1b", 0.7312, 0.5, 0.7202], ["Mg", "2c", 0.5408, 0.25, 0.1947], ["Pb", "1a", 0.7812, 0, 0.4529], ["Pb", "1b", 0.2948, 0.5, 0.9408]], "relaxed_in": "r²SCAN", "starting_structure": "a calculated one from the Open Quantum Materials Database"}, "ground_state": {"method": "r²SCAN", "program": "dft", "energy_above_hull_meV_per_atom": 3, "magnetic_order": "none"}, "notes_on_the_results": {"notes": ["The direction of the lowest principal value lies 20° from the normal to b and c.", "The conductivity would be 20% higher without four-phonon scattering, and unchanged in the relaxation-time approximation.", "Our own correction for the longest sound waves, which phono3py's mesh samples poorly, gives 7% of the conductivity.", "The grains' walls are taken to scatter every phonon. The conductivity in grains includes 0.06 W/(m K) of tunnelling, which was calculated again with the walls' scattering added to the modes' widths. The values by axis within one grain include tunnelling.", "Tunnelling isn't calculated again for the mean values without four-phonon scattering and with one isotope of each element, but is held at 0.06 W/(m K).", "By the fitted force constants, the lowest optical mode at Γ is 33 cm⁻¹, with 74% of its kinetic energy on Pb (38% on Pb2 and 35% on Pb1) and 18% on Rb; and the lowest mode of the waves that double the cell, at q = (1/2, 0, 1/2), is 21 cm⁻¹, with 65% of its kinetic energy on Pb (34% on Pb2 and 31% on Pb1), 23% on Rb and 11% on Cs. Under 40 cm⁻¹ the fit can be off by tens of cm⁻¹, and can hide a weak instability. A mode can be low because its atoms are heavy, so these shares needn't show which atom is held most loosely.", "A separate calculation of its harmonic spectrum, by frozen waves, found no imaginary mode at its own wavevectors."]}, "run_times": {"this_property": ["Drawing of randomly displaced supercells: 1 s on 4 vCPUs (AMD EPYC).", "r²SCAN single point, 182 runs: from 10 s (24 atoms, 24 k-points) to 2.0 min (40 atoms, 18 k-points) on 16 vCPUs, summing to 1.8 h.", "phono3py and FourPhonon, phonon Boltzmann transport with three-phonon scattering and randomly sampled four-phonon processes, after a fit of force constants to given forces (8 atoms, 1,331 three-phonon q-points): 5.5 min on 16 vCPUs (Intel Xeon).", "Together these used 31 vCPU-hours."]}}